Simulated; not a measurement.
{"material": "amorphous SiO₂/largely crystalline HfO₂ with an oxide layer of 50% B and 50% Ce", "family": "dipole layers between amorphous silica and largely crystalline hafnia", "design": {"dopant": "B", "codopant": "Ce", "share": 50}, "added_cations_1e14_per_cm2": {"B": 3.63, "Ce": 3.63}, "method": "Learned potentials made this structure. NEP89 quenched the two films, and PET-MAD relaxed them, and then, with every mass set to 25 u, melted the middle of the stack at 5000 K, held it at 3200 K for 4.5 ps, cooled it to 1400 K in 9 ps and then to 100 K, and relaxed it. r²SCAN at 500 eV (PAW, Γ point, dipole correction) then relaxed it for up to 12 steps, towards 0.12 eV/Å. Atoms tagged 0 stayed where the potentials put them, and those tagged 2 moved as one body. The undoped stacks' and crystalline oxides' values were calculated beforehand in the DFT code, with the same PAW files. A threshold shift is the vacuum step of a blank, which is the same stack with a layer of HfO₂, less this stack's.", "check_against_measurements": "This method missed its check: for six elements, differences between mean shifts were 0.32 V off, where 0.25 was allowed and predicting no change gives 0.44. That supports a large change's direction, and not its size. The other quantities are unchecked. No measured shift was compared for B. No measured shift was compared for Ce.", "limits": "There is no silicon channel, gate metal or fixed charge, and the layer was put at the interface by hand. The potentials have no explicit long-range electrostatics. PET-MAD's energies favour large dipoles more than r²SCAN's do, so it probably exaggerates differences between layers. The slab's free faces can set its gap. The melt's height is fixed by an assumed volume for each oxide, which the added thickness mostly repeats.", "note": "This is one small glass. Its step scatters from glass to glass by 0.6 to 1.2 V, depending on the layer, so only the mean of many is a prediction. A state's shares are as the DFT code divides it among the atoms, and another division would give other shares.", "zero_of_the_shifts": "The blank only adds HfO₂ to HfO₂, which should shift nothing, yet its vacuum step lies 0.26 ± 0.05 V from that of the stack with no layer, for an unknown cause. So the zero of these shifts is unsure by about that much, and those from the blank were mostly more negative than the measured ones.", "threshold_shift_of_all_cells_V": {"mean": -0.518, "standard_error": 0.064, "cells": 124, "mean_from_the_stack_with_no_layer": -0.257}, "r2SCAN": {"vacuum_step_hafnia_less_silica_eV": -1.363, "slab_gap_eV": 1.37, "highest_filled_state_shares": {"O": 0.94, "Si": 0.01, "Hf": 0.01, "B": 0.0, "Ce": 0.03}, "lowest_empty_state_shares": {"O": 0.03, "Si": 0.0, "Hf": 0.0, "B": 0.0, "Ce": 0.97}, "threshold_shift_V": 0.356, "largest_force_left_eV_per_angstrom": 0.561, "dopants": {"B": {"effective_coordination_number": 2.9, "oxygen_bond_angstrom": 1.368, "share_of_its_oxygens_on_Si": 0.0, "share_of_its_oxygens_on_Hf": 0.83}, "Ce": {"effective_coordination_number": 4.87, "oxygen_bond_angstrom": 2.233, "share_of_its_oxygens_on_Si": 0.35, "share_of_its_oxygens_on_Hf": 0.59}}, "Si_O_Si_bridges": 42, "oxygens_on_one_Si": 12, "O_O_bonds": 0}, "structure_from_the_learned_potentials": {"cell_angstrom": [10.5, 10.5, 29.0], "elements": "O Si O Si O O O O O O Si O Si O O O O Si O Si O O O Si O O Si O O O O Si Si Si O O Si O Si O O O O O O O Si Si Si O Si O Si Si O Si O O O O Si O Si Si O O O O O O Si O O Hf O O Hf Hf Hf Hf O Hf O O Hf O Hf Hf Hf Hf O Hf O O O Hf O O Hf Hf O O O O O O O O O O O Hf Hf O O O O O Hf O Hf Hf O Hf Hf O O O Hf O O O O O O O Hf O O O O O O O O O O B O Ce B Ce Ce B O O B O O O O O Ce O O O", "tags": "0111001110100100101001000110011000001110001100011101000001111011111110112112122221121222211112211221122221221212112122212112111222211211111212111111111111111111111111", "positions_angstrom": [[3.092, 1.121, 7.486], [9.887, 9.136, 12.63], [5.129, 6.096, 9.806], [8.278, 8.45, 10.393], [2.183, 6.984, 5.694], [3.866, 6.94, 7.735], [1.954, 2.448, 9.174], [9.596, 8.385, 9.403], [1.142, 1.134, 11.705], [9.058, 6.115, 8.404], [1.771, 10.214, 11.224], [5.565, 9.463, 7.327], [1.804, 0.98, 8.451], [0.239, 6.333, 10.52], [3.583, 2.873, 5.671], [0.832, 9.074, 6.333], [0.102, 4.151, 8.792], [8.568, 6.41, 6.893], [1.935, 10.337, 9.594], [7.041, 9.083, 7.889], [3.903, 4.361, 7.968], [10.195, 10.092, 13.879], [1.005, 6.893, 8.006], [4.42, 4.039, 6.454], [9.868, 6.897, 6.004], [7.932, 6.939, 10.838], [0.226, 2.43, 11.465], [9.535, 0.22, 5.325], [8.294, 2.97, 7.954], [1.255, 4.692, 13.94], [5.467, 7.872, 11.819], [8.001, 0.454, 5.857], [0.483, 0.132, 6.059], [3.167, 1.306, 5.88], [6.786, 10.088, 5.12], [8.024, 4.979, 6.27], [5.144, 6.354, 11.42], [4.964, 7.113, 17.259], [9.816, 6.472, 16.708], [7.524, 7.674, 7.135], [7.779, 2.079, 5.679], [0.487, 0.898, 7.506], [7.062, 9.015, 9.488], [0.98, 2.045, 14.824], [7.997, 10.326, 7.387], [5.934, 3.531, 6.661], [3.774, 6.914, 6.09], [9.166, 3.469, 9.261], [0.316, 3.387, 14.174], [3.608, 6.258, 11.982], [7.532, 3.424, 6.603], [6.249, 5.243, 11.86], [3.947, 5.738, 8.842], [5.308, 9.598, 5.73], [4.627, 8.132, 5.379], [0.841, 7.464, 6.482], [4.285, 0.281, 5.313], [9.689, 2.229, 10.219], [10.03, 2.863, 12.827], [8.596, 9.417, 11.661], [8.605, 6.602, 13.861], [4.343, 5.45, 5.626], [10.285, 6.926, 9.112], [7.805, 5.427, 11.411], [8.263, 4.35, 10.296], [3.612, 4.232, 16.125], [3.051, 9.842, 12.118], [2.544, 5.254, 9.639], [5.111, 2.514, 16.889], [1.712, 0.873, 5.248], [1.536, 3.956, 9.566], [8.683, 6.059, 17.805], [3.789, 3.056, 21.874], [6.425, 1.541, 18.052], [2.642, 6.39, 18.144], [8.989, 8.302, 23.828], [9.015, 10.124, 19.796], [10.286, 3.051, 23.456], [2.375, 8.304, 22.356], [5.038, 3.052, 23.458], [6.51, 10.052, 22.066], [1.277, 1.157, 18.699], [2.067, 7.632, 13.69], [9.038, 6.551, 21.871], [9.182, 2.926, 19.689], [8.989, 1.304, 23.828], [10.286, 6.551, 23.456], [10.287, 10.051, 23.457], [7.623, 1.302, 22.353], [5.899, 7.853, 15.565], [7.482, 8.834, 16.28], [4.04, 3.047, 19.83], [7.814, 1.321, 20.229], [9.038, 10.051, 21.871], [3.74, 8.305, 23.832], [4.35, 6.95, 19.183], [9.307, 6.212, 15.223], [3.74, 4.808, 23.832], [2.374, 4.805, 22.357], [1.44, 8.277, 18.169], [5.134, 1.27, 19.717], [0.93, 4.802, 23.879], [3.74, 1.305, 23.831], [8.99, 4.803, 23.829], [1.261, 6.554, 22.067], [2.81, 8.33, 19.947], [9.04, 3.052, 21.87], [6.183, 8.301, 23.876], [3.047, 2.95, 18.038], [6.511, 3.051, 22.068], [8.27, 8.273, 20.192], [5.037, 10.051, 23.458], [1.226, 4.889, 18.738], [0.343, 2.949, 18.224], [6.182, 1.302, 23.879], [0.645, 5.489, 16.832], [1.26, 3.052, 22.069], [1.261, 10.054, 22.068], [7.624, 4.802, 22.353], [2.829, 10.232, 18.153], [2.373, 1.303, 22.357], [9.065, 6.467, 19.709], [5.416, 8.504, 19.749], [7.623, 8.302, 22.353], [4.195, 9.995, 19.776], [2.576, 4.529, 20.199], [10.15, 4.667, 20.003], [3.789, 10.053, 21.873], [5.037, 6.551, 23.457], [6.51, 6.551, 22.066], [3.789, 6.555, 21.872], [7.614, 4.805, 20.123], [7.835, 10.267, 18.163], [0.932, 8.302, 23.88], [10.315, 1.335, 20.075], [0.385, 9.729, 19.123], [3.986, 8.284, 13.094], [5.055, 10.346, 17.588], [10.288, 7.987, 16.992], [0.932, 1.301, 23.88], [7.138, 7.118, 14.15], [6.182, 4.801, 23.878], [6.032, 3.357, 19.092], [4.93, 9.207, 14.535], [8.676, 5.356, 12.782], [7.452, 0.763, 16.16], [3.32, 0.546, 15.969], [3.951, 3.207, 16.929], [9.554, 3.628, 15.184], [1.596, 10.239, 15.041], [3.8, 0.046, 17.117], [1.373, 6.16, 12.305], [9.454, 1.905, 16.243], [6.345, 4.537, 19.64], [2.28, 8.403, 16.294], [8.21, 2.635, 17.928], [7.605, 10.036, 16.797], [0.456, 6.833, 19.292], [0.499, 0.481, 16.86], [1.182, 3.762, 11.163], [2.638, 1.407, 20.225], [5.222, 5.264, 19.876], [2.845, 6.199, 15.77], [0.673, 9.06, 11.603], [4.433, 6.707, 14.549], [9.712, 7.595, 13.132]]}, "structure_after_r2SCAN": {"cell_angstrom": [10.5, 10.5, 29.0], "elements": "O Si O Si O O O O O O Si O Si O O O O Si O Si O O O Si O O Si O O O O Si Si Si O O Si O Si O O O O O O O Si Si Si O Si O Si Si O Si O O O O Si O Si Si O O O O O O Si O O Hf O O Hf Hf Hf Hf O Hf O O Hf O Hf Hf Hf Hf O Hf O O O Hf O O Hf Hf O O O O O O O O O O O Hf Hf O O O O O Hf O Hf Hf O Hf Hf O O O Hf O O O O O O O Hf O O O O O O O O O O B O Ce B Ce Ce B O O B O O O O O Ce O O O", "tags": "0111001110100100101001000110011000001110001100011101000001111011111110112112122221121222211112211221122221221212112122212112111222211211111212111111111111111111111111", "positions_angstrom": [[3.092, 1.121, 7.486], [9.96, 9.077, 12.669], [5.109, 6.099, 9.832], [8.309, 8.426, 10.413], [2.183, 6.984, 5.694], [3.866, 6.94, 7.735], [1.96, 2.435, 9.197], [9.627, 8.368, 9.427], [1.17, 1.088, 11.706], [9.058, 6.115, 8.404], [1.792, 10.169, 11.199], [5.565, 9.463, 7.327], [1.804, 0.98, 8.451], [0.262, 6.313, 10.538], [3.583, 2.873, 5.671], [0.832, 9.074, 6.333], [0.1, 4.137, 8.806], [8.568, 6.41, 6.893], [1.919, 10.31, 9.57], [7.041, 9.083, 7.889], [3.903, 4.361, 7.968], [10.302, 10.05, 13.897], [1.005, 6.893, 8.006], [4.42, 4.039, 6.454], [9.868, 6.897, 6.004], [7.969, 6.914, 10.872], [0.214, 2.359, 11.449], [9.535, 0.22, 5.325], [8.294, 2.97, 7.954], [0.984, 4.65, 13.896], [5.482, 7.809, 11.881], [8.001, 0.454, 5.857], [0.483, 0.132, 6.059], [3.167, 1.306, 5.88], [6.786, 10.088, 5.12], [8.024, 4.979, 6.27], [5.146, 6.298, 11.455], [4.861, 7.44, 17.23], [9.763, 6.558, 16.931], [7.524, 7.674, 7.135], [7.779, 2.079, 5.679], [0.487, 0.898, 7.506], [7.1, 8.994, 9.495], [0.726, 2.154, 15.007], [7.997, 10.326, 7.387], [5.934, 3.531, 6.661], [3.774, 6.914, 6.09], [9.167, 3.446, 9.275], [0.033, 3.358, 14.154], [3.628, 6.182, 12.054], [7.532, 3.424, 6.603], [6.269, 5.203, 11.872], [3.947, 5.738, 8.842], [5.308, 9.598, 5.73], [4.627, 8.132, 5.379], [0.841, 7.464, 6.482], [4.285, 0.281, 5.313], [9.703, 2.17, 10.182], [9.926, 2.722, 12.787], [8.653, 9.345, 11.718], [8.652, 6.642, 13.987], [4.343, 5.45, 5.626], [10.295, 6.903, 9.124], [7.835, 5.416, 11.477], [8.332, 4.328, 10.376], [3.418, 4.404, 16.546], [3.116, 9.753, 11.996], [2.552, 5.225, 9.659], [5.013, 2.82, 17.464], [1.712, 0.873, 5.248], [1.526, 3.94, 9.592], [8.658, 6.204, 18.089], [3.788, 3.142, 22.212], [6.38, 1.768, 18.55], [2.611, 6.575, 18.314], [8.989, 8.389, 24.166], [8.957, 10.248, 20.107], [10.285, 3.138, 23.795], [2.374, 8.39, 22.694], [5.037, 3.138, 23.796], [6.509, 10.138, 22.404], [1.176, 1.299, 18.95], [2.136, 7.537, 13.79], [9.038, 6.637, 22.209], [9.175, 3.101, 20.076], [8.988, 1.391, 24.166], [10.285, 6.637, 23.794], [10.287, 10.137, 23.795], [7.622, 1.388, 22.691], [5.942, 8.084, 15.564], [7.334, 9.188, 16.464], [3.879, 3.045, 20.166], [7.769, 1.455, 20.549], [9.037, 10.137, 22.209], [3.74, 8.391, 24.17], [4.413, 7.25, 19.169], [9.234, 6.292, 15.434], [3.739, 4.895, 24.17], [2.373, 4.891, 22.695], [1.376, 8.423, 18.403], [5.108, 1.38, 20.144], [0.93, 4.888, 24.217], [3.739, 1.391, 24.169], [8.989, 4.89, 24.167], [1.26, 6.64, 22.406], [2.794, 8.47, 20.142], [9.039, 3.138, 22.208], [6.182, 8.387, 24.214], [2.824, 2.975, 18.361], [6.511, 3.138, 22.406], [8.263, 8.38, 20.515], [5.037, 10.137, 23.796], [1.231, 5.06, 18.996], [0.227, 3.115, 18.546], [6.181, 1.388, 24.217], [0.544, 5.527, 17.099], [1.26, 3.138, 22.407], [1.26, 10.14, 22.406], [7.624, 4.888, 22.691], [2.726, 10.396, 18.369], [2.372, 1.39, 22.695], [9.048, 6.579, 20.015], [5.392, 8.794, 19.868], [7.622, 8.389, 22.691], [4.068, 10.159, 20.067], [2.646, 4.68, 20.458], [10.211, 4.826, 20.339], [3.788, 10.139, 22.211], [5.036, 6.637, 23.795], [6.509, 6.638, 22.404], [3.789, 6.641, 22.21], [7.692, 4.86, 20.475], [7.76, 10.455, 18.474], [0.931, 8.388, 24.218], [10.269, 1.446, 20.369], [0.291, 9.843, 19.357], [3.989, 8.281, 13.113], [4.961, 10.683, 17.888], [10.276, 8.069, 17.174], [0.931, 1.388, 24.219], [7.248, 7.339, 14.225], [6.181, 4.887, 24.217], [5.827, 3.615, 19.714], [4.904, 9.327, 14.498], [8.639, 5.392, 12.904], [7.45, 1.112, 16.552], [3.239, 0.725, 16.194], [3.789, 3.379, 17.338], [9.233, 3.668, 15.091], [1.401, 10.434, 15.348], [3.719, 0.285, 17.368], [1.382, 6.099, 12.354], [9.35, 2.368, 16.645], [6.4, 4.815, 19.93], [2.18, 8.61, 16.466], [8.067, 2.959, 18.375], [7.528, 10.335, 17.09], [0.43, 6.974, 19.535], [0.321, 0.742, 17.139], [1.143, 3.72, 11.186], [2.557, 1.438, 20.544], [5.702, 5.941, 19.764], [2.912, 6.444, 15.952], [0.724, 9.0, 11.625], [4.514, 6.788, 14.668], [9.822, 7.548, 13.239]]}, "run_times": ["melt and quench of 2 cells with the learned potential PET-MAD, 64 runs (166 atoms): 3,548 to 6,232 s each on 4 vCPUs (AMD EPYC, Intel Xeon).", "r²SCAN relaxation, 127 runs (166 atoms): 503 to 9,206 s each on 16 vCPUs (AMD EPYC, Intel Xeon).", "HSE06 single point, 4 runs (166 atoms): 653 to 1,732 s each on 16 vCPUs (AMD EPYC, Intel Xeon)."]}